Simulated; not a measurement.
{"formula": "LaMn2GeP", "space_group": "I4mm", "property": "orbital make-up of the electronic states", "method": {"name": "r²SCAN, with Löwdin's projections of the states", "program": "our DFT code", "known_error": "In our tests on 61 crystals, our DFT code and VASP agreed within 0.05 eV on a centre and 1 point on a share nine times in ten, but another choice of orbitals often changes a share by 10 to 60% of itself, and typically moves a centre by 0.1 eV, or by 0.3 for an early metal's d and 0.7 for a metal's p."}, "notes": ["Our DFT code projects the states on free atoms' orbitals, made orthogonal by Löwdin's method, and our own script averages over energy, so counts and shares are approximate.", "A shell's centre is the mean energy of the middle 80% of its filled states, over all its element's atoms, and its marks are the means around their 10% and 90% points. Its count includes its share of the bonds, so a formally empty shell has one too.", "Energies are from the Fermi level, and states are counted down to −12 eV, or −17 for La 5d, Ge 4s, Ge 4p and P 3p. A shell may have gaps between its marks, so its centre is a mean and needn't be a level. Weight in a distant band can pull a mark far out, and the centre too.", "Densities of states are of both spins, and are converged to about 5%, except beside narrow peaks and in dips. Those at the Fermi level are averaged over about 0.1 eV, so beside a steep edge they take in its tail.", "The rest of the states lies in shells that aren't named, such as most elements' outer s, or in no orbital, as between the atoms. Most metals' empty p shells aren't projected on, so their neighbours' counts and shares take in part of that weight.", "The d shell of La is wide enough to take in part of the neighbours' states, so its weight in the filled states and at the Fermi level can be too high.", "The f shell of La is empty in the free atom, so its count is mixed in from other states, and its weight in the filled states and at the Fermi level depends much on the projection.", "The remaining notes are on the crystal's structure and ground state.", "r²SCAN can give a metal moments that are too large, or that the real one lacks, and can choose the wrong order.", "r²SCAN's large moments on Mn made several metals' volumes over 5% too large in our tests."], "values": {"filled_shells": {"La 5d": {"electrons_per_atom": 2.3, "centre_eV": -2.8, "lower_mark_eV": null, "upper_mark_eV": -0.2}, "La 4f": {"electrons_per_atom": 0.2, "centre_eV": -2.02, "lower_mark_eV": -5.6, "upper_mark_eV": -0.4}, "Mn 3d": {"electrons_per_atom": 5.6, "centre_eV": -3.24, "lower_mark_eV": -4.8, "upper_mark_eV": -1.2}, "Ge 4s": {"electrons_per_atom": 1.4, "centre_eV": -8.99, "lower_mark_eV": -9.8, "upper_mark_eV": -4.8}, "Ge 4p": {"electrons_per_atom": 3.2, "centre_eV": -2.9, "lower_mark_eV": -5.4, "upper_mark_eV": -0.9}, "P 3p": {"electrons_per_atom": 3.9, "centre_eV": -4.12, "lower_mark_eV": -5.6, "upper_mark_eV": -1.7}}, "states_at_the_fermi_level_per_eV_per_atom": 0.39, "mean_states_per_eV_per_atom_in_ranges_from_the_fermi_level": {"−1.5 to 0 eV": 0.47, "−0.3 to 0 eV": 0.51, "0 to 0.3 eV": 0.41, "0 to 1.5 eV": 0.81}, "shares_at_the_fermi_level_percent": {"Mn 3d": 39, "La 5d": 38, "Ge 4p": 6, "P 3p": 6, "La 4f": 3, "Ge 4s": 1, "the rest": 8}, "states_at_the_fermi_level_per_eV_per_atom_of_its_element": {"La 5d": 0.74, "La 4f": 0.053, "Mn 3d": 0.38, "Ge 4s": 0.016, "Ge 4p": 0.13, "P 3p": 0.12}}, "structure": {"cell": {"a": 4.088, "c": 11.198}, "sites": [["La", "2a", 0, 0, 0], ["Mn", "4b", 0, 0.5, 0.2453], ["Ge", "2a", 0, 0, 0.3758], ["P", "2a", 0, 0, 0.6254]], "relaxed_in": "r²SCAN", "starting_structure": "a calculated one from the Open Quantum Materials Database"}, "ground_state": {"method": "r²SCAN", "program": "our DFT code", "energy_above_hull_meV_per_atom": 36, "magnetic_order": "antiferromagnetic"}, "notes_on_the_results": {"notes": ["Part of La 5d lies far down, among the s bands, which pull its lower mark down to −8.4 eV, so that isn't given as a value.", "Within 1.5 eV of the Fermi level the density of states, per eV and atom and averaged over about 0.1 eV, is highest (1.44) at +1.35 eV. Within 1.5 eV of the Fermi level it is lowest (0.23) at −0.55 eV."]}, "run_times": {"this_property": ["Our DFT code, r²SCAN single point with density of states (10 atoms, 324 k-points, 1,536-point k-mesh for the density of states, spin-polarised): 36 s on 16 vCPUs (AMD EPYC)."]}}